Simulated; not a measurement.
{"formula": "MnSiS4", "space_group": "C2/m", "property": "effective masses", "method": {"name": "r²SCAN+rVV10 without spin–orbit coupling or phonons, as the bare bands' conductivity masses, averaged over each edge's carriers at 300 K", "program": "The DFT code and BoltzTraP2 26.3.1", "known_error": "We have no test on magnets, whose masses depend strongly on the functional."}, "notes": ["The layers lie in the bc plane.", "A carrier's mass is the harmonic mean over directions.", "The distance to the next band is the least at one k-point, among the states within 0.1 eV of the edge.", "The moments are held in their order, which a real crystal may have lost at 300 K. Another order, even of nearly the same energy, can halve or double a heavy mass.", "The remaining notes are on the crystal's structure and ground state.", "Without a U, the gap in r²SCAN+rVV10 of a compound with moments on an open d shell can be several times too narrow.", "r²SCAN+rVV10 can choose the wrong magnetic order, or give one to a crystal that really has none."], "structure": {"cell": {"a": 12.881, "b": 3.308, "c": 5.762, "beta": 116.46}, "sites": [["Mn", "2a", 0, 0, 0], ["Si", "2d", 0, 0.5, 0.5], ["S", "4i", 0.1133, 0, 0.4501], ["S", "4i", 0.3867, 0, 0.0608]], "relaxed_in": "r²SCAN+rVV10", "starting_structure": "a calculated one from the Alexandria database"}, "values": {"electron_mass_mₑ": 0.74, "electron_masses_by_direction_mₑ": {"along b": 0.44, "at 18° from [10−1]": 0.73, "at 27° from [101]": 2.3}, "electron_mass_within_layers_mₑ": 0.58, "electron_density_of_states_mass_mₑ": 1.7, "effective_density_of_conduction_states_at_300_K_per_cm3": 5.5e+19, "distance_to_the_next_conduction_band_of_its_spin_eV": 0.25, "hole_mass_mₑ": 0.55, "hole_masses_by_direction_mₑ": {"along b": 0.26, "at 8° from c": 0.82, "at 8° from the normal to the bc plane": 3.0}, "hole_mass_within_layers_mₑ": 0.39, "hole_density_of_states_mass_mₑ": 1.1, "effective_density_of_valence_states_at_300_K_per_cm3": 2.8e+19, "distance_to_the_next_valence_band_of_its_spin_eV": 0.03}, "ground_state": {"method": "r²SCAN+rVV10", "program": "dft", "energy_above_hull_meV_per_atom": 40, "magnetic_order": "antiferromagnetic"}, "notes_on_the_results": {"notes": ["The magnetic cell is twice as large as the crystal's primitive cell. That folds the bands, so the next band can be the same one, brought from another wavevector."]}, "run_times": {"this_property": ["r²SCAN+rVV10 single point with band energies, 7 runs (12 atoms, 216 k-points, spin-polarised): from 11 s (bands at 1 k-point) to 50 s (bands at 293 k-points) on 16 vCPUs, summing to 2.7 min.", "BoltzTraP2, band interpolation and Boltzmann transport (12 atoms, 14 bands, 622 irreducible k-points): 43 s on 4 vCPUs (AMD EPYC).", "Together these used 46 vCPU-minutes."]}}